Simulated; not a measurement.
{"formula": "YPtGa2", "space_group": "Cmcm", "property": "orbital make-up of the electronic states", "method": {"name": "r²SCAN, with Löwdin's projections of the states", "program": "our DFT code", "known_error": "In our tests on 61 crystals, our DFT code and VASP agreed within 0.05 eV on a centre and 1 point on a share nine times in ten, but another choice of orbitals often changes a share by 10 to 60% of itself, and typically moves a centre by 0.1 eV, or by 0.3 for an early metal's d and 0.7 for a metal's p."}, "notes": ["Our DFT code projects the states on free atoms' orbitals, made orthogonal by Löwdin's method, and our own script averages over energy, so counts and shares are approximate.", "A shell's centre is the mean energy of the middle 80% of its filled states, over all its element's atoms, and its marks are the means around their 10% and 90% points. Its count includes its share of the bonds, so a formally empty shell has one too.", "Energies are from the Fermi level, and states are counted down to −12 eV, or −17 for Y 4d, Ga 4s and Ga 4p. A shell may have gaps between its marks, so its centre is a mean and needn't be a level. Weight in a distant band can pull a mark far out, and the centre too.", "Densities of states are of both spins, and are converged to about 5%, except beside narrow peaks and in dips. Those at the Fermi level are averaged over about 0.1 eV, so beside a steep edge they take in its tail.", "The rest of the states lies in shells that aren't named, such as most elements' outer s, or in no orbital, as between the atoms. Most metals' empty p shells aren't projected on, so their neighbours' counts and shares take in part of that weight.", "The d shell of Y is wide enough to take in part of the neighbours' states, so its weight in the filled states and at the Fermi level can be too high.", "These states are calculated without spin–orbit coupling, which would split Pt 5d."], "structure": {"cell": {"a": 4.364, "b": 10.134, "c": 6.627}, "sites": [["Y", "4c", 0, 0.0859, 0.25], ["Pt", "4c", 0, 0.7971, 0.25], ["Ga", "8f", 0, 0.3695, 0.0536]], "relaxed_in": "r²SCAN", "starting_structure": "a calculated one from the Alexandria database"}, "values": {"filled_shells": {"Y 4d": {"electrons_per_atom": 2.1, "centre_eV": -2.73, "lower_mark_eV": -7.1, "upper_mark_eV": -0.3}, "Pt 5d": {"electrons_per_atom": 8.9, "centre_eV": -3.71, "lower_mark_eV": -5.2, "upper_mark_eV": -2.1}, "Ga 4s": {"electrons_per_atom": 1.1, "centre_eV": -6.86, "lower_mark_eV": -9.4, "upper_mark_eV": -2.1}, "Ga 4p": {"electrons_per_atom": 2.3, "centre_eV": -3.19, "lower_mark_eV": -7.4, "upper_mark_eV": -0.6}}, "states_at_the_fermi_level_per_eV_per_atom": 0.35, "mean_states_per_eV_per_atom_in_ranges_from_the_fermi_level": {"−1.5 to 0 eV": 0.53, "−0.3 to 0 eV": 0.4, "0 to 0.3 eV": 0.27, "0 to 1.5 eV": 0.28}, "shares_at_the_fermi_level_percent": {"Y 4d": 42, "Ga 4p": 35, "Pt 5d": 13, "Ga 4s": 3, "the rest": 7}, "states_at_the_fermi_level_per_eV_per_atom_of_its_element": {"Y 4d": 0.58, "Pt 5d": 0.18, "Ga 4s": 0.024, "Ga 4p": 0.24}}, "ground_state": {"method": "r²SCAN", "program": "our DFT code", "energy_above_hull_meV_per_atom": 0, "magnetic_order": "none"}, "notes_on_the_results": {"notes": ["Within 1.5 eV of the Fermi level the density of states, per eV and atom and averaged over about 0.1 eV, is highest (0.72) at −1.30 eV. It stays above half of that from −1.53 to −0.03 eV, which reaches beyond those 1.5 eV. Within 1.5 eV of the Fermi level it is lowest (0.14) at +0.80 eV."]}, "run_times": {"this_property": ["Our DFT code, r²SCAN single point with density of states (8 atoms, 486 k-points, 2,560-point k-mesh for the density of states): 27 s on 16 vCPUs (AMD EPYC)."]}}